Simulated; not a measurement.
{"material": "amorphous Nb₀.₈Ta₀.₂O₂.₅ on 4H-SiC", "family": "amorphous insulators on GaN and silicon carbide", "design": {"channel": "4H-SiC", "host": "Nb", "guest": "Ta", "share": 0.2, "nitrogen": 0}, "what": "one cell of amorphous Nb₀.₈Ta₀.₂O₂.₅", "formula": "Nb24Ta6O75", "method": "Quenched from the melt with the learned potential PET-MAD, which also gave the vibrations, and relaxed with its cell in r²SCAN (our DFT code). The gap with vibrations is from one snapshot, so its difference from the gap at rest is noisy. A gap is at Γ. It passes over one filled level for every 20 anions, and up to as many empty ones that are spread over fewer than ten atoms. Our DFT code is version 0.2.0, and VASP is version 6.6.1, in our patched build r10. PET-MAD gives forces in two ways, as the gradient of its energy and by a quicker direct prediction, which needn't agree with it. This cell was quenched with the gradient, and the glasses in the method's own check against measurements with the direct forces. The optical permittivity is from r²SCAN in VASP.", "check_against_measurements": {"summary": "Barriers for holes were compared with 18 photoemission values from three groups, mostly of simple oxides on GaN. A change of insulator within one group's values was 0.63 eV off, against 1.03 eV for predicting no change, but among the metal oxides alone it was hardly better than predicting no change. Barriers for electrons failed the same check (1.6 eV off, no better than no change), and oxynitrides, the interface's own dipole and the other properties are unchecked.", "properties": {"barrier for holes": {"bar": "missed, with an error in a change of 0.63 eV, where 0.5 was allowed and predicting no change gives 1.03", "least_change_taken_as_resolved": "0.65 eV"}}, "failed": {"barrier for electrons": "an error in a change of 1.63 eV, against a bar of 0.50 and 1.60 for predicting no change"}}, "known_limit": "Against 12 measured cases on GaN and SiC, ten of this method's conduction edges were within about 0.8 eV, as often high as low. MgO's was about 3 eV too low, and that of an oxide of Al and Ti 1.5 eV too high. So a change in the barrier for electrons between insulators was no better than predicting none.", "caveats": ["By our own rule, a cell is partly crystallised if its cations' strongest Bragg peak is over half a perfect crystal's. Glassy ones have 0.15 to 0.4 of it, and some lie between.", "The hybrid's gaps of these glasses can miss those of real films by about 2 eV either way. Silica's is 9.9 eV against a measured 8.9 (Afanas'ev and Stesmans, 2000), and MgO's barriers on GaN are 2.3 eV for holes and 0.1 for electrons, against a measured 1.2 and 2.8 (Supardan and colleagues, 2019)."], "quench_ps": 13.8, "partly_crystallised": false, "density_g_cm3": 4.375, "optical_permittivity_zz": 4.192, "gap_ev": {"r2scan": 3.5, "hse06": 4.513, "dielectric_dependent_pbe0": 5.171, "dielectric_dependent_pbe0_with_vibrations": 4.905}, "cations": {"Nb": {"anions_around": 5.167, "median_bond_angstrom": 1.924}, "Ta": {"anions_around": 5.5, "median_bond_angstrom": 1.943}}, "largest_force_left_ev_angstrom": 0.044, "structure_from_learned_potential": {"lattice_angstrom": [[11.975, 0.0, 0.0], [0.0, 11.975, 0.0], [0.0, 0.0, 11.975]], "sites_fractional": [["O", 0.6404, 0.4569, 0.615], ["O", 0.7552, 0.0609, 0.0364], ["O", 0.7239, 0.9135, 0.8283], ["O", 0.05, 0.7357, 0.412], ["O", 0.3526, 0.8305, 0.9027], ["O", 0.3939, 0.5492, 0.9333], ["O", 0.6559, 0.987, 0.4511], ["O", 0.0029, 0.2904, 0.3629], ["Nb", 0.8742, 0.2548, 0.2893], ["O", 0.1144, 0.0667, 0.5818], ["Nb", 0.6414, 0.5746, 0.8817], ["O", 0.2887, 0.196, 0.6516], ["O", 0.4119, 0.3939, 0.1026], ["Ta", 0.3921, 0.4177, 0.8434], ["O", 0.9749, 0.5109, 0.3475], ["O", 0.0925, 0.2675, 0.7776], ["Nb", 0.8063, 0.5, 0.6494], ["O", 0.4471, 0.0461, 0.8315], ["O", 0.7331, 0.6002, 0.7531], ["O", 0.937, 0.593, 0.6418], ["Nb", 0.7159, 0.4537, 0.1012], ["Nb", 0.3302, 0.8556, 0.3564], ["Nb", 0.5076, 0.6099, 0.3913], ["O", 0.8218, 0.4695, 0.4944], ["O", 0.5849, 0.5396, 0.0464], ["O", 0.121, 0.5517, 0.5126], ["Nb", 0.0362, 0.7796, 0.2603], ["O", 0.2366, 0.3974, 0.8739], ["O", 0.9271, 0.8237, 0.8301], ["O", 0.5423, 0.28, 0.477], ["Nb", 0.0411, 0.91, 0.8956], ["O", 0.7827, 0.8012, 0.0463], ["O", 0.3905, 0.4411, 0.6895], ["O", 0.7151, 0.8492, 0.614], ["O", 0.3212, 0.9984, 0.031], ["O", 0.9861, 0.6743, 0.1743], ["Nb", 0.3665, 0.1314, 0.9619], ["O", 0.3663, 0.9083, 0.2135], ["O", 0.7675, 0.5164, 0.9614], ["Nb", 0.5709, 0.8801, 0.5446], ["O", 0.2677, 0.2338, 0.0547], ["O", 0.0003, 0.2437, 0.9723], ["O", 0.6536, 0.5508, 0.3831], ["O", 0.1836, 0.822, 0.2129], ["Nb", 0.0465, 0.6853, 0.5613], ["Nb", 0.4929, 0.2538, 0.1993], ["Nb", 0.6305, 0.1408, 0.4497], ["O", 0.2018, 0.4181, 0.311], ["O", 0.764, 0.5859, 0.1861], ["O", 0.2719, 0.5367, 0.1442], ["Ta", 0.4897, 0.858, 0.8513], ["O", 0.5585, 0.9187, 0.9863], ["Nb", 0.7142, 0.9247, 0.9792], ["Ta", 0.813, 0.5392, 0.3489], ["O", 0.6621, 0.8107, 0.2463], ["O", 0.1187, 0.9443, 0.7676], ["O", 0.5611, 0.7362, 0.4851], ["O", 0.2105, 0.9028, 0.4517], ["O", 0.5047, 0.864, 0.6911], ["O", 0.379, 0.7246, 0.0858], ["O", 0.141, 0.3333, 0.5345], ["O", 0.7796, 0.3132, 0.0383], ["Nb", 0.8428, 0.8819, 0.6976], ["Nb", 0.4242, 0.1221, 0.6874], ["O", 0.9455, 0.8167, 0.6007], ["O", 0.9647, 0.0251, 0.9542], ["O", 0.8702, 0.0306, 0.6856], ["O", 0.5636, 0.1552, 0.3046], ["O", 0.7152, 0.186, 0.5959], ["O", 0.4468, 0.4961, 0.4761], ["Nb", 0.4156, 0.57, 0.0929], ["O", 0.9617, 0.2181, 0.6022], ["O", 0.5624, 0.456, 0.8334], ["O", 0.3663, 0.7081, 0.3752], ["O", 0.7728, 0.185, 0.3846], ["O", 0.834, 0.6915, 0.3569], ["O", 0.4821, 0.161, 0.0783], ["O", 0.2287, 0.1432, 0.8828], ["Ta", 0.1268, 0.2184, 0.6362], ["O", 0.6097, 0.3612, 0.1784], ["O", 0.9088, 0.871, 0.2409], ["Nb", 0.7898, 0.7592, 0.2064], ["O", 0.1315, 0.3751, 0.074], ["Ta", 0.1522, 0.2776, 0.9372], ["O", 0.8129, 0.1822, 0.8447], ["O", 0.8129, 0.3962, 0.2474], ["O", 0.4229, 0.2704, 0.8876], ["O", 0.8361, 0.3678, 0.7163], ["O", 0.486, 0.5819, 0.2398], ["Nb", 0.26, 0.376, 0.1617], ["Nb", 0.8593, 0.1852, 0.9967], ["Ta", 0.2866, 0.8522, 0.0794], ["Nb", 0.836, 0.1977, 0.686], ["O", 0.1597, 0.7624, 0.6307], ["Nb", 0.0919, 0.4293, 0.4135], ["O", 0.3523, 0.2699, 0.2604], ["O", 0.5177, 0.0671, 0.5757], ["O", 0.5039, 0.2551, 0.6865], ["O", 0.5656, 0.7188, 0.8739], ["O", 0.1424, 0.8465, 0.0015], ["Nb", 0.1856, 0.9308, 0.6121], ["O", 0.443, 0.9125, 0.4412], ["Nb", 0.5108, 0.3884, 0.5857], ["O", 0.9026, 0.1708, 0.1679], ["O", 0.3201, 0.978, 0.6503]]}, "structure_after_r2scan": {"lattice_angstrom": [[12.127, 0.186, 0.026], [0.186, 11.771, -0.019], [0.026, -0.019, 12.009]], "sites_fractional": [["O", 0.6392, 0.4542, 0.6168], ["O", 0.7591, 0.06, 0.0325], ["O", 0.7286, 0.9133, 0.8322], ["O", 0.047, 0.7336, 0.4149], ["O", 0.3517, 0.829, 0.9038], ["O", 0.4003, 0.5579, 0.9326], ["O", 0.6562, 0.98, 0.4482], ["O", 0.9984, 0.2833, 0.3594], ["Nb", 0.8741, 0.2476, 0.2841], ["O", 0.1154, 0.0625, 0.5934], ["Nb", 0.6411, 0.5734, 0.8827], ["O", 0.2891, 0.192, 0.6474], ["O", 0.4115, 0.396, 0.0967], ["Ta", 0.3983, 0.4225, 0.8461], ["O", 0.9673, 0.5068, 0.3455], ["O", 0.1016, 0.2908, 0.7711], ["Nb", 0.8046, 0.5013, 0.6492], ["O", 0.442, 0.0449, 0.831], ["O", 0.728, 0.6022, 0.7527], ["O", 0.9348, 0.5874, 0.6442], ["Nb", 0.7168, 0.4515, 0.1024], ["Nb", 0.329, 0.8619, 0.3593], ["Nb", 0.503, 0.6072, 0.3934], ["O", 0.8171, 0.4713, 0.4943], ["O", 0.5854, 0.542, 0.0485], ["O", 0.1123, 0.5399, 0.5123], ["Nb", 0.0399, 0.7783, 0.2624], ["O", 0.2446, 0.4086, 0.8773], ["O", 0.9326, 0.8225, 0.8318], ["O", 0.5438, 0.2755, 0.483], ["Nb", 0.0438, 0.9055, 0.8988], ["O", 0.7883, 0.7993, 0.0445], ["O", 0.3938, 0.4479, 0.6935], ["O", 0.7142, 0.8494, 0.6172], ["O", 0.3109, 0.0016, 0.028], ["O", 0.9946, 0.6687, 0.1797], ["Nb", 0.3642, 0.1359, 0.9626], ["O", 0.3565, 0.9211, 0.2165], ["O", 0.766, 0.5176, 0.9627], ["Nb", 0.571, 0.8789, 0.5474], ["O", 0.2639, 0.2415, 0.0531], ["O", 0.0019, 0.2506, 0.9612], ["O", 0.6496, 0.549, 0.3795], ["O", 0.1854, 0.8207, 0.2178], ["Nb", 0.0438, 0.6802, 0.5629], ["Nb", 0.491, 0.2559, 0.1972], ["Nb", 0.6348, 0.1372, 0.4462], ["O", 0.1919, 0.4232, 0.3015], ["O", 0.7661, 0.5881, 0.1847], ["O", 0.272, 0.5463, 0.1373], ["Ta", 0.4857, 0.8611, 0.8543], ["O", 0.5555, 0.925, 0.9851], ["Nb", 0.7108, 0.9239, 0.982], ["Ta", 0.8067, 0.54, 0.3485], ["O", 0.6682, 0.8275, 0.2368], ["O", 0.1267, 0.937, 0.7757], ["O", 0.5587, 0.7334, 0.4867], ["O", 0.2094, 0.9005, 0.4567], ["O", 0.5078, 0.8622, 0.694], ["O", 0.3857, 0.731, 0.0916], ["O", 0.1438, 0.3187, 0.5194], ["O", 0.7851, 0.312, 0.0386], ["Nb", 0.8406, 0.8786, 0.7015], ["Nb", 0.4231, 0.1175, 0.6852], ["O", 0.9404, 0.8095, 0.6021], ["O", 0.97, 0.0297, 0.9547], ["O", 0.8715, 0.027, 0.6853], ["O", 0.5624, 0.1583, 0.3049], ["O", 0.7195, 0.183, 0.59], ["O", 0.4455, 0.4942, 0.4793], ["Nb", 0.4207, 0.5717, 0.0932], ["O", 0.9644, 0.218, 0.6086], ["O", 0.5667, 0.4501, 0.8372], ["O", 0.368, 0.7107, 0.3744], ["O", 0.7733, 0.1749, 0.3757], ["O", 0.8271, 0.694, 0.3576], ["O", 0.4741, 0.1559, 0.0817], ["O", 0.2294, 0.1538, 0.8796], ["Ta", 0.1284, 0.2203, 0.6358], ["O", 0.6103, 0.3582, 0.1724], ["O", 0.912, 0.8715, 0.2396], ["Nb", 0.7934, 0.7637, 0.2054], ["O", 0.1275, 0.3878, 0.0697], ["Ta", 0.1524, 0.2918, 0.9323], ["O", 0.8147, 0.18, 0.8426], ["O", 0.8089, 0.3926, 0.2485], ["O", 0.4256, 0.2706, 0.8927], ["O", 0.8323, 0.3666, 0.7169], ["O", 0.481, 0.5719, 0.2431], ["Nb", 0.2571, 0.3863, 0.155], ["Nb", 0.8687, 0.1816, 0.991], ["Ta", 0.2843, 0.8559, 0.0845], ["Nb", 0.8358, 0.1962, 0.6842], ["O", 0.1572, 0.7538, 0.6308], ["Nb", 0.0849, 0.4229, 0.4066], ["O", 0.3529, 0.2802, 0.2577], ["O", 0.5203, 0.0616, 0.5754], ["O", 0.4986, 0.2514, 0.6905], ["O", 0.5687, 0.7219, 0.8802], ["O", 0.1408, 0.8425, 0.0086], ["Nb", 0.1886, 0.9236, 0.6186], ["O", 0.4413, 0.9135, 0.4427], ["Nb", 0.512, 0.3879, 0.5898], ["O", 0.9114, 0.1667, 0.1612], ["O", 0.3219, 0.9696, 0.6522]]}, "run_times": ["r²SCAN and HSE06 on the channel's crystal in our DFT code (8 atoms): 8 s on 16 vCPUs (Intel Xeon).", "melt and quench of the insulator on the channel with PET-MAD, 10 runs (271 atoms): 1,265 to 3,935 s each on 16 vCPUs (AMD EPYC).", "r²SCAN relaxation of the stack in our DFT code, 10 runs (367 atoms): 213 to 912 s each on 16 vCPUs (AMD EPYC, Intel Xeon).", "melt, quench and vibrations of the glass with PET-MAD, on its energy's gradient, 6 runs (105 atoms): 2,993 to 3,252 s each on 4 vCPUs (AMD EPYC).", "r²SCAN relaxation of the glass in our DFT code, 6 runs (105 atoms): 166 to 667 s each on 16 vCPUs (AMD EPYC, Intel Xeon).", "levels of the glass in our DFT code, once with HSE06 and twice with dielectric-dependent PBE0, 6 runs (105 atoms): 359 to 580 s each on 16 vCPUs (AMD EPYC, Intel Xeon)."]}